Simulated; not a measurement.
{"formula": "CoIr6Ga5", "space_group": "Immm", "property": "electric field gradients and quadrupole couplings", "method": {"name": "r²SCAN", "program": "dft", "known_error": "These runs use the DFT code's usual PAW data, as the ground state did."}, "notes": ["The gradients are for atoms at rest. Vzz is the tensor's principal value of largest size. A coupling is the size of eQVzz/h, for the isotope's tabulated quadrupole moment Q (Stone, IAEA, INDC(NDS)-0833, 2021). A site's number counts its element's sites in the structure's order.", "Spin–orbit coupling is left out, which can move the gradients at and beside Ir. In our tests it moved some heavy elements' by next to nothing, and Bi's in Bi₂Se₃ by over half.", "The gradients are those of the magnetic state, whose order, uneven filling of the orbitals or slight distortion can give a site a gradient or an asymmetry that the structure's symmetry forbids. Where it makes a site's atoms differ, the largest is given. An NQR line leaves out the hyperfine field of that order, which would split it.", "The remaining notes are on the crystal's structure and ground state.", "r²SCAN can give a metal moments that are too large, or that the real one lacks, and can choose the wrong order."], "caution": "Some of these results are doubtful; see the notes after them.", "values": {"sites": {"Co": {"Vzz_1e21_V_per_m2": -0.73, "asymmetry": 0.46, "isotope": "59Co", "quadrupole_coupling_size_MHz": 7.46, "highest_NQR_line_MHz": 1.56}, "Ir1": {"Vzz_1e21_V_per_m2": 3.32, "asymmetry": 0.68, "Vzz_axis": "along c", "isotope": "191Ir", "quadrupole_coupling_size_MHz": 65.5, "highest_NQR_line_MHz": 35.2}, "Ir2": {"Vzz_1e21_V_per_m2": -2.45, "asymmetry": 0.58, "Vzz_axis": "towards a neighbouring Ga", "isotope": "191Ir", "quadrupole_coupling_size_MHz": 48.3, "highest_NQR_line_MHz": 25.5}, "Ga1": {"Vzz_1e21_V_per_m2": 2.12, "asymmetry": 0.84, "isotope": "69Ga", "quadrupole_coupling_size_MHz": 8.76, "highest_NQR_line_MHz": 4.87}, "Ga2": {"Vzz_1e21_V_per_m2": -0.04, "asymmetry": 0.67, "isotope": "69Ga", "quadrupole_coupling_size_MHz": 0.178, "highest_NQR_line_MHz": 0.095}, "Ga3": {"Vzz_1e21_V_per_m2": 0.93, "asymmetry": 0.18, "isotope": "69Ga", "quadrupole_coupling_size_MHz": 3.85, "highest_NQR_line_MHz": 1.93}}}, "structure": {"cell": {"a": 4.251, "b": 6.03, "c": 12.788}, "sites": [["Co", "2a", 0, 0, 0], ["Ir", "4h", 0, 0.2456, 0.5], ["Ir", "8l", 0, 0.252, 0.1683], ["Ga", "2d", 0.5, 0, 0.5], ["Ga", "4i", 0, 0, 0.3324], ["Ga", "4j", 0.5, 0, 0.1606]], "relaxed_in": "r²SCAN", "starting_structure": "a calculated one from the Alexandria database"}, "ground_state": {"method": "r²SCAN", "program": "dft", "energy_above_hull_meV_per_atom": 0, "magnetic_order": "ferromagnetic"}, "notes_on_the_results": {"notes": ["At Ir2, a coarser mesh of k-points changes the gradient by 5%.", "By Löwdin's projections in the DFT code, Ir1's d orbitals hold 8.15 electrons, and dxy + dx²−y² − (dxz + dyz)/2 − dz² is +0.02, with z along the axis of Vzz; Ir2's d orbitals hold 8.15 electrons, and dxy + dx²−y² − (dxz + dyz)/2 − dz² is −0.01, with z along the axis of Vzz. These counts move charge from anions to cations, so they compare only between sites with like neighbours, and to about 0.03 electron. A positive imbalance makes Vzz more positive, but uneven p orbitals, which aren't counted, often outweigh it.", "The gradient at Ir1 and Ir2 is less sure than the known error says.", "At Co, Ga1, Ga2 and Ga3, a coarser mesh of k-points may change the gradient by up to a quarter, or by 0.04 × 10²¹ V/m² where it is small.", "Where the asymmetry is near 1, Vzz's sign and axis say little."]}, "run_times": {"this_property": ["r²SCAN single point with electric field gradients (12 atoms, 1,125 k-points, spin-polarised): 44 s on 16 vCPUs (Intel Xeon).", "r²SCAN single point with electric field gradients on a coarser k-mesh as a check (12 atoms, 540 k-points, spin-polarised): 3.8 min on 4 vCPUs (Intel Xeon).", "r²SCAN single point (12 atoms, 540 k-points, spin-polarised): 50 s on 16 vCPUs (AMD EPYC).", "Together these used 40 vCPU-minutes."]}}